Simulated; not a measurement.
{"formula": "Ba2H3Br", "space_group": "P-3m1", "property": "spin–orbit splittings at the band edges", "method": {"name": "r²SCAN with spin–orbit coupling", "program": "dft", "known_error": "In our tests on 11 semiconductors with no atom heavier than tellurium, r²SCAN's split-off energies were typically 5% under the measured ones (in Carrier and Wei, arXiv:cond-mat/0403409), while its gaps are usually too narrow, and its spin splittings have had only one test against measurement (Sakano et al., arXiv:1205.3005)."}, "notes": ["The bands, and so the gap, were made self-consistent with spin–orbit coupling, with no atom moved.", "The crystal has an inversion, which with time reversal keeps every level twofold, so no band's spins are split.", "The remaining notes are on the crystal's structure and ground state.", "The gap in r²SCAN is typically 20 to 30% too narrow, by our tests."], "values": {"r²SCAN_gap_without_the_coupling_eV": 2.65, "r²SCAN_gap_with_the_coupling_eV": 2.65, "valence_top_at": "A", "conduction_bottom_at": "L", "valence_spin_splitting_meV": 0, "valence_spin_splitting_coefficient_α_eV_Å": 0, "conduction_spin_splitting_meV": 0, "conduction_spin_splitting_coefficient_α_eV_Å": 0}, "structure": {"cell": {"a": 4.457, "c": 7.623}, "sites": [["Ba", "2d", "1/3", "2/3", 0.1967], ["H", "1a", 0, 0, 0], ["H", "2d", "1/3", "2/3", 0.8481], ["Br", "1b", 0, 0, 0.5]], "relaxed_in": "r²SCAN", "starting_structure": "a measured one from the Crystallography Open Database"}, "ground_state": {"method": "r²SCAN", "program": "dft", "energy_above_hull_meV_per_atom": 0, "magnetic_order": "none"}, "notes_on_the_results": {"notes": ["Without the coupling, neither edge is a threefold level that lies clear of the other bands, so no split-off energy is given."]}, "run_times": {"this_property": ["r²SCAN+SOC single point with band energies (6 atoms, 75 k-points, with a search for the band edges over many further k-points): 5 s on 16 vCPUs (AMD EPYC)."]}}